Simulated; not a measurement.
{"formula": "NaYCr2O8", "space_group": "I-4m2", "property": "electric field gradients and quadrupole couplings", "method": {"name": "r²SCAN", "program": "dft", "known_error": "In our tests on 74 crystals, 83 quadrupole couplings of various elements lay typically 10% from the measured ones, and within 25% four times in five, though small ones can be far off."}, "notes": ["The gradients are for atoms at rest. Vzz is the tensor's principal value of largest size. A coupling is the size of eQVzz/h, for the isotope's tabulated quadrupole moment Q (Stone, IAEA, INDC(NDS)-0833, 2021). A site's number counts its element's sites in the structure's order.", "The remaining notes are on the crystal's structure and ground state.", "The gap in r²SCAN is typically 20 to 30% too narrow, by our tests."], "values": {"sites": {"Na": {"Vzz_1e21_V_per_m2": 0.65, "asymmetry": 0.0, "Vzz_axis": "along c", "isotope": "23Na", "quadrupole_coupling_size_MHz": 1.63, "highest_NQR_line_MHz": 0.815}, "Y": {"Vzz_1e21_V_per_m2": 1.7, "asymmetry": 0.0}, "Cr1": {"Vzz_1e21_V_per_m2": 0.197, "asymmetry": 0.0, "isotope": "53Cr", "quadrupole_coupling_size_MHz": 0.714, "highest_NQR_line_MHz": 0.357}, "Cr2": {"Vzz_1e21_V_per_m2": -2.95, "asymmetry": 0.0, "isotope": "53Cr", "quadrupole_coupling_size_MHz": 10.7, "highest_NQR_line_MHz": 5.34}, "O1": {"Vzz_1e21_V_per_m2": 4.04, "asymmetry": 0.04, "isotope": "17O", "quadrupole_coupling_size_MHz": 2.5, "highest_NQR_line_MHz": 0.749}, "O2": {"Vzz_1e21_V_per_m2": 3.24, "asymmetry": 0.4, "isotope": "17O", "quadrupole_coupling_size_MHz": 2.01, "highest_NQR_line_MHz": 0.584}}}, "structure": {"cell": {"a": 7.151, "c": 6.178}, "sites": [["Na", "2a", 0, 0, 0], ["Y", "2c", 0, 0.5, 0.25], ["Cr", "2b", 0, 0, 0.5], ["Cr", "2d", 0, 0.5, 0.75], ["O", "8i", 0.1859, 0, 0.655], ["O", "8i", 0.322, 0, 0.0827]], "relaxed_in": "r²SCAN", "starting_structure": "a calculated one from the Alexandria database"}, "ground_state": {"method": "r²SCAN", "program": "dft", "energy_above_hull_meV_per_atom": 0, "magnetic_order": "none"}, "run_times": {"this_property": ["r²SCAN single point with electric field gradients (12 atoms, 256 k-points): 19 s on 4 vCPUs (Intel Xeon)."]}}